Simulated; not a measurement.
{"formula": "Na8Ga2O7", "space_group": "P2_1/c", "property": "point defect", "of": {"defect": "Si on Ga's site", "site": ["Ga", "4e", 0.4068, 0.2026, 0.226]}, "method": {"name": "HSE06 supercell at one k-point, with the atoms held where r²SCAN left them after a search in PBEsol, and corrected for its size", "program": "VASP 6.6.1, with our DFT code for the band gap and the permittivities, and pydefect 0.10.1 for the correction"}, "notes": ["Charges from +1 to −1 were calculated, in a supercell of 68 atoms whose images lie 8.6 Å apart. There, at one mean-value k-point, away from Γ, VASP relaxed twelve defect structures with PBEsol, and then, with r²SCAN, the best at each charge that the defect held. A relaxation stops, often at its first step in the second functional, once it is predicted to gain under 4 meV more in the first or 8 meV in the second, and that gain is counted. One that runs out of steps may have up to 50 meV left. The size correction (after Kumagai and Oba) uses a static permittivity of 7.4 to 9.9 by axis. Of two sites it is on the one that is lowest at a charge of +1, by 0.11 eV in PBEsol. Its other charges were started only there, and on another site its levels may differ.", "Only the nearest neighbours are listed, so longer bonds may be left out.", "The remaining notes are on the crystal's structure and ground state.", "The gap in r²SCAN is typically 20 to 30% too narrow, by our tests."], "caution": "Some of these results are doubtful; see the notes after them.", "values": {"host_band_gap_eV": 3.98, "stable_charges": [1, 0], "transition_levels": [{"charges": "+1/0", "above_valence_band_eV": 3.9, "below_conduction_band_eV": 0.07, "kind": "shallow donor"}]}, "structure": {"cell": {"a": 8.611, "b": 10.914, "c": 9.969, "beta": 107.69}, "sites": [["Na", "4e", -0.0002, 0.2321, 0.1277], ["Na", "4e", 0.0687, 0.0281, 0.6434], ["Na", "4e", 0.1596, 0.5039, 0.4828], ["Na", "4e", 0.2132, 0.2502, 0.9294], ["Na", "4e", 0.2435, 0.5539, 0.7904], ["Na", "4e", 0.3824, 0.026, 0.5781], ["Na", "4e", 0.3946, 0.7402, 0.4679], ["Na", "4e", 0.4139, 0.0381, 0.8566], ["Ga", "4e", 0.1927, 0.7158, 0.154], ["Ga", "4e", 0.4068, 0.2026, 0.226], ["O", "4e", 0.0446, 0.6526, 0.6073], ["O", "4e", 0.1729, 0.616, 0.9976], ["O", "4e", 0.1784, 0.6184, 0.3013], ["O", "4e", 0.2503, 0.1757, 0.6834], ["O", "4e", 0.3979, 0.1115, 0.379], ["O", "4e", 0.394, 0.1106, 0.0675], ["O", "4e", 0.3971, 0.7021, 0.7175]], "relaxed_in": "r²SCAN", "starting_structure": "a measured one from the Crystallography Open Database"}, "ground_state": {"method": "r²SCAN", "program": "our DFT code", "energy_above_hull_meV_per_atom": 0, "magnetic_order": "none"}, "notes_on_the_results": {"notes": ["VASP then ran HSE06 on two of the defect's structures and on the perfect cell, with the atoms held. Those are the states that were stable in r²SCAN or might become so, and the hybrid hasn't tested any other charge. The valence-band top is the perfect cell's highest level, moved by r²SCAN's step from its k-point to the true top, and the gap of 4.0 eV is HSE06's by our DFT code.", "As the Fermi level rises through the gap, the defect's charge goes from +1 to 0. (+1/0) is shallow: no deeper state of its electron was found, and a hydrogen-like model with a calculated band mass of 0.39 free-electron masses binds it by roughly 0.075 eV. No negative state was found to be stable in the gap.", "Counting from the valence-band top, the study from r²SCAN's energies, in the same gap, has (+1/0) shallow, about 0.075 eV from the conduction-band bottom by a hydrogen-like model.", "At a charge of +1, it has 4 O at 1.64 to 1.69 Å, where Ga had 4 O at 1.84 to 1.92 Å.", "In HSE06 some of the charge is in a band at a charge of 0, so that state is left out.", "At a charge of −1 the extra electrons spread widely from each of the search's usual starting structures that settled in PBEsol, whose conduction band lies too low. So four distorted starting structures were relaxed again at a k-point where that band lies 1.05 eV higher. The lowest structure that kept those electrons localised was relaxed in r²SCAN at the usual k-point, and kept them there too.", "These further numbers aren't settled. A state at a charge of 0 isn't counted, since some of the charge is in a band. If it is counted, then by HSE06's own states, at +1 and 0, (+1/0) lies 0.20 eV inside the conduction band. The energy of so spread an electron depends on the cell. At its one k-point, the perfect crystal's lowest empty level lies 0.62 eV above the conduction-band bottom, and the electron gains up to 0.15 eV by exchange with itself.", "A shallow level's depth isn't the hybrid's own, since the model takes its mass and permittivity from the study in r²SCAN. HSE06 often makes so wide a gap too narrow, by a few tenths of an eV or, in the widest, by over 2 eV, so levels may lie further from one edge or both than is given, and one just inside the true gap may be missed."], "on_the_method": {"known_error": "Twenty donors' levels were 0.13 eV from measured ones on average, but the eight deeper than 0.1 eV were 0.3 off and the worst 1.2."}}, "run_times": {"this_property": ["Our DFT code, r²SCAN single point (68 atoms, 12 k-points): 8 s on 16 vCPUs (AMD EPYC).", "Our DFT code, HSE06 single point with band energies (68 atoms, 12 k-points, bands at 1 k-point): 4.1 min on 32 vCPUs (AMD EPYC).", "Our DFT code, r²SCAN single point with band energies (68 atoms, 24 k-points, bands at 4 k-points): 17 s on 16 vCPUs (AMD EPYC).", "Our DFT code, r²SCAN DFPT Γ-point phonons, permittivity and Born charges with their ground state (68 atoms, 12 k-points, further k-points of its own for the field's response): 6.3 min on 16 vCPUs (AMD EPYC).", "pydefect, finite-size charge corrections, 13 runs: 1 to 4 s each on 4 vCPUs, summing to 25 s.", "Its runs, timed or not, include those on the perfect crystal, and the semilocal search for the defect's structures."]}}